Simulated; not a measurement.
{"formula": "Ti3Se4", "space_group": "P6_3/m", "property": "vacancy", "of": {"defect": "Ti vacancy", "charge": 0}, "method": {"name": "r²SCAN supercell, relaxed in a fixed cell", "program": "dft", "known_error": "In 25 pure metals the vacancy's energy was 0.3 eV from the measured one on average and up to 1.1 eV off; no alloy or metallic compound was checked, and of magnetic compounds only two oxides, whose O vacancies were 0.3 and 0.9 eV too high."}, "notes": ["The remaining notes are on the crystal's structure and ground state.", "Without a U, r²SCAN can turn an insulating sulfide or selenide with moments into a metal, as r²SCAN did GaV₄S₈ in our tests, though most such metals had no gap in HSE06 either."], "caution": "The crystal's structure or ground state is in some doubt; see the notes after the results.", "structure": {"cell": {"a": 9.889, "c": 3.606}, "sites": [["Ti", "6h", 0.4881, 0.1278, 0.25], ["Se", "2c", "1/3", "2/3", 0.25], ["Se", "6h", 0.3506, 0.3018, 0.25]], "relaxed_in": "r²SCAN", "starting_structure": "a calculated one from the Materials Project"}, "values": {"formation_energy_with_its_atom_put_in_its_element_eV": null, "element_as": null, "change_of_net_moment_muB": null}, "ground_state": {"method": "r²SCAN", "program": "dft", "energy_above_hull_meV_per_atom": 0, "magnetic_order": "ferrimagnetic", "kind_of_order_is_decided_in_this_method": false}, "notes_on_the_results": {"notes": ["Its energy isn't settled. It changes the moments of atoms over 5.0 Å away by up to 0.7 μB, so the supercell has left the crystal's magnetic state. In a supercell of 56 atoms that repeats every 9.9 Å, the calculation gave 2.16 eV for the vacancy on Ti, against ω-Ti (space group P6/mmm, lower in r²SCAN than its usual form). The cell's net moment changed by 1.63 μB. A lone vacancy's energy in this crystal may be very different, so nothing here counts as a value. A learned potential (PET-OMat) gave DFT its first guess.", "The remaining notes are on the crystal's structure and ground state.", "Only some starts reach its moments, and DFT often gives such a metal moments that the real one lacks, so this one's may not be real.", "In its magnetic order, a distortion strains the crystal by up to 0.3% and shifts atoms by up to 0.02 Å, which is averaged out in the structure that is given."]}, "run_times": {"this_property": ["The learned potential PET-OMat, relaxations of a supercell with a vacancy (55 atoms, 3 defect positions): 47 s on 16 vCPUs (AMD EPYC).", "r²SCAN relaxation in a fixed cell, with its SCF unconverged, 3 runs (55 atoms, 16 k-points, spin-polarised): 23 to 29 min each on 16 vCPUs, summing to 75 min.", "r²SCAN relaxation in a fixed cell, 3 runs (55 atoms, 16 k-points, spin-polarised): from 32 min (5 steps) to 61 min (4 steps) on 32 vCPUs, summing to 2.5 h.", "r²SCAN relaxation in a fixed cell (56 atoms, 16 k-points, spin-polarised, 4 steps): 39 min on 16 vCPUs (Intel Xeon).", "r²SCAN single point, 5 runs (spin-polarised): from 28 s (14 atoms, 64 k-points) to 8.2 min (55 atoms, 16 k-points) on 16 vCPUs, summing to 26 min.", "r²SCAN single point, 3 runs (55 atoms, 126 k-points, spin-polarised): 13 to 19 min each on 32 vCPUs (AMD EPYC), summing to 48 min.", "Together these used 144 vCPU-hours.", "Its runs, timed or not, include those on the perfect crystal, but not any shared ones behind its element's energy."]}}